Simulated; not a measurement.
{"formula": "SrIr2Sn2", "space_group": "I4/mmm", "property": "Mössbauer parameters", "of": {"nucleus": "119Sn"}, "method": {"name": "r²SCAN", "program": "dft", "known_error": "In our tests its isomer shifts missed 27 measured ones by 0.12 mm/s on average, and its splittings were typically a quarter off, and too large for tin(II)."}, "notes": ["The parameters are for atoms at rest. Velocities are for the γ ray of 23.87 keV. The splitting has the sign of eQVzz, for the excited level's tabulated quadrupole moment Q of −132 mb (Stone, IAEA, INDC(NDS)-0833, 2021).", "The isomer shift is against CaSnO₃ or SnO₂, from the density at the nucleus by a straight line that is fitted to the measured shifts of 27 sites. How well it ranks similar crystals hasn't been tested.", "Spin–orbit coupling is left out, which can move the gradients at and beside Ir and Sn. In our tests it moved some heavy elements' by next to nothing, and Bi's in Bi₂Se₃ by over half."], "values": {"sites": {"Sn": {"isomer_shift_mm_per_s": 1.59, "quadrupole_splitting_mm_per_s": 0.23, "Vzz_1e21_V_per_m2": -2.72, "asymmetry": 0, "Vzz_axis": "along c"}}}, "structure": {"cell": {"a": 4.519, "c": 10.933}, "sites": [["Sr", "2a", 0, 0, 0], ["Ir", "4e", 0, 0, 0.3871], ["Sn", "4d", 0, 0.5, 0.25]], "relaxed_in": "r²SCAN", "starting_structure": "a calculated one from the Open Quantum Materials Database"}, "ground_state": {"method": "r²SCAN", "program": "dft", "energy_above_hull_meV_per_atom": 62, "magnetic_order": "none"}, "notes_on_the_results": {"notes": ["At Sn, a coarser mesh of k-points changes the quadrupole splitting by 0.01 mm/s.", "By Löwdin's projections, Sn's valence shell holds 1.31 s and 2.67 p electrons, of which the p orbital along the axis of Vzz holds 0.95 electrons, and the two across it 0.86 each on average. These counts move charge from anions to cations, so they compare only between sites with like neighbours, and to about 0.03 electron. In our tests an imbalance of under 0.2 electron followed the gradient poorly. In a few test crystals an s electron was worth about +3.6 mm/s of shift, and a p electron −0.4.", "The remaining notes are on the crystal's structure and ground state.", "The crystal lies 62 meV per atom above another structure of this formula, one from OQMD in space group P4/nmm."]}, "run_times": {"this_property": ["r²SCAN single point with electric field gradients (5 atoms, 3,888 k-points): 6 s on 16 vCPUs (AMD EPYC).", "r²SCAN single point with electric field gradients (5 atoms, 1,600 k-points): 35 s on 4 vCPUs (Intel Xeon).", "r²SCAN single point (5 atoms, 864 k-points): 15 s on 4 vCPUs (Intel Xeon).", "Together these used 4.9 vCPU-minutes."]}}